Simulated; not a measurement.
{"formula": "ZnInGaO4", "crystal": "ordered InGaZnO4", "space_group": "R3m", "property": "how much a point defect lowers the lattice thermal conductivity", "of": {"defect": "Re on In's site", "site": "3a (0, 0, 0.2153)", "charge": 1, "unpaired_electrons": 3, "guest's_distance_from_that_site_in_r²SCAN_Å": 0.01, "masses_amu": {"Re": 186.2, "In": 114.8}, "1e20_per_cm3_as_percent_of_the_atoms": 0.12}, "series": ["Defects on In's site in ordered InGaZnO4, at a charge of +1, as scatterers of heat", "Re on In's site in ordered InGaZnO4, at each charge, as a scatterer of heat", "Re on In's site in different crystals, at a charge of +1, as a scatterer of heat"], "method": {"programs": "VASP 6.6.1 for the forces, phono3py 4.13 for three-phonon scattering and the Boltzmann equation, FourPhonon 1.3 for four-phonon scattering, and our own scripts for the sum over the three lowest branches, isotope scattering (by Tamura's formula), relaxations, force constants and T-matrix", "steps": ["The defect's spin and starting structure were taken from a separate search of ours in VASP, among several structures.", "It was relaxed in r²SCAN in supercells of 63 and 175 sites, and from r²SCAN's structure in HSE06 and in PBEsol in 63, each at that method's own lattice constants, in a uniform background charge, with its spin held. Its distances and stretching constants are given for the large supercell in r²SCAN, and for the small one in the other two. ", "In each of those, force constants were calculated for the guest and its first neighbours, and for any far-moved or spin-bearing atoms and their neighbours, by moves of ±0.02 Å, with symmetry used for equivalent atoms. In r²SCAN's small supercell that was done for the nearest 14 atoms, out to about the second neighbours, and every method takes the outer ones' part from there. HSE06 and PBEsol take the change from the small supercell to the large one from r²SCAN. Further out, to about 9 Å, the change in the force constants comes from the defect's strain and the pure crystal's third-order constants.", "Each phonon's rate of scattering is the T-matrix's, which holds to all orders for one defect in an endless crystal (after Mingo and others, 2010). It's averaged over the defect's orientations, multiplied by the concentration, and added to the phonon's other rates. A rate that is given for a frequency is a weighted mean over the phonons within about 12% of it, each scaled to it as the fourth power (or within about 20% and as the square, for the pure crystal's). So near a sharp resonance it can be far from the rate at that very frequency. Mass and bonds interfere, so their separate parts don't add up to the whole. A resonance here is a frequency at which one scattering channel's phase shift rises through an odd multiple of π/2, where that channel scatters as strongly as it can. It may be sharp or very broad, and is counted only if the shift goes on by at least 0.1π before it falls back. The shifts are found with the crystal's spectrum smoothed over about 0.2% of its highest frequency, so a resonance that needs a sharper feature of that spectrum, such as a flat band's edge, isn't counted. In 200 tests on coarser grids of frequencies and wavevectors, 96% gave the same result within 3%. In the others the lowest resonance moved by up to 60%, or was found on only one grid.", "The pure crystal was relaxed in each method, at 0 K and with no thermal expansion. HSE06's was relaxed in r²SCAN with the hybrid's change in the forces and stress added, as found in a supercell of 63 atoms.", "Its harmonic force constants come from moving each atom by ±0.02 Å, in r²SCAN in a supercell of 224 atoms. HSE06's and PBEsol's are those, plus the method's own difference from r²SCAN in 63 atoms. Each supercell has one k-point, away from Γ, and a cutoff of 420 eV. The dipoles' long-range part has VASP's Born charges in PBEsol, and the electronic permittivity in r²SCAN from our DFT code. It's multiplied by 1.07 in HSE06 and 0.89 in PBEsol, as fitted to their distant force constants.", "Its third- and fourth-order constants were fitted to the forces in small, randomly shaken supercells, in r²SCAN and in PBEsol. HSE06 has no fit of its own. It takes r²SCAN's, with the third order multiplied by 0.97, the ratio of the two methods' cubic forces in one shaken supercell.", "The conductivity is the lattice's alone, with three-phonon, four-phonon and natural isotope scattering, and is a mean over directions unless one is named. Relaxation times were summed over a mesh of 4,761 wavevectors, except in the three lowest branches, which our own script summed over 6,000 distinct ones that crowd towards Γ. There the three- and four-phonon rates are interpolated, with the three-phonon ones near Γ calculated on meshes two and four times as fine. For longer waves than were calculated, both are taken to fall as the square of the frequency. What the full solution of the Boltzmann equation adds to the relaxation times' result was taken from a mesh of 729 wavevectors, and the tunnelling between branches was added."], "known_error": "This method missed our pass mark against measurements at 300 K. For 11 impurities that give few free carriers, r²SCAN's added thermal resistivity is typically off by a factor of 1.6, either way, where the mark was 1.5. The worst three are off by 2.5 to 3, and the conductivity itself typically by 22%. Of 21 pairs of their samples that differ clearly, 15 are in the right order. A twelfth impurity gave no result. No oxide is in that check. It's much worse for dopants that give free carriers. For five in Si, 3C-SiC and GaN, the measured added resistivity is typically four times r²SCAN's, and can be far more, probably because the carriers' own scattering is left out. So these values aren't those of a crystal with that many free carriers. The change in the force constants is cut off beyond the nearest atoms, in every method alike. Against r²SCAN's own forces for a frozen sound wave, on ten dopants, that put the bonds' part of the scattering off by about 10% in the middle of the acoustic band, and by a typical factor of 1.5 (2.7 at worst) at the lowest frequencies tested, either way. Against published calculations of 12 defects, r²SCAN's added resistivity is within 40% for nine. For three shallow dopants it's about two to four times smaller than theirs, which we haven't explained."}, "results": {"r²SCAN": {"mean_conductivity_at_300_K_without_free_carriers_W_per_m_K": {"pure": 24.6, "1e17 per cm³": 24.6, "1e18 per cm³": 24.6, "1e19 per cm³": 24.4, "1e20 per cm³": 23.0, "1e21 per cm³": 17.1}, "defects_per_cm3_that_lower_it_by": {"a tenth": 1.7e+20, "half": "over 1e21"}, "with_1e20_defects_per_cm3": {"fall_at_300_K_percent": 6.6, "added_thermal_resistivity_at_300_K_m_K_per_kW": 2.9, "conductivity_at_300_K_with_part_of_the_scattering_W_per_m_K": {"the change of mass alone": 22.7, "the change of the bonds alone": 23.2}, "other_conductivities_W_per_m_K": {"across c, at 300 K": {"pure": 27.8, "with_defects": 25.8}, "along c, at 300 K": {"pure": 18.2, "with_defects": 17.4}, "at 200 K": {"pure": 43.5, "with_defects": 38.9}, "at 400 K": {"pure": 17.2, "with_defects": 16.4}, "at 600 K": {"pure": 10.6, "with_defects": 10.3}, "with boundaries that limit free paths to 20 nm, at 300 K": {"pure": 5.76, "with_defects": 5.46}, "with boundaries that limit free paths to 100 nm, at 300 K": {"pure": 10.4, "with_defects": 9.6}, "with boundaries that limit free paths to 1000 nm, at 300 K": {"pure": 17.0, "with_defects": 15.6}}, "below_which_half_of_the_heat_is_carried_by_relaxation_times_at_300_K": {"frequency_THz": {"pure": 1.7}, "free_path_nm": {"pure": 180}}, "mean_scattering_rates_of_phonons_at_300_K_per_ns": {"0.5 THz": {"by_the_defects": 0.0095, "by_their_mass_alone": 0.0063, "by_their_bonds_alone": 0.0037, "in_the_pure_crystal": 1.8}, "1 THz": {"by_the_defects": 0.14, "by_their_mass_alone": 0.11, "by_their_bonds_alone": 0.057, "in_the_pure_crystal": 8.0}, "1.5 THz": {"by_the_defects": 0.68, "by_their_mass_alone": 0.75, "by_their_bonds_alone": 0.33, "in_the_pure_crystal": 21}, "2 THz": {"by_the_defects": 2.0, "by_their_mass_alone": 6.3, "by_their_bonds_alone": 1.5, "in_the_pure_crystal": 37}, "3 THz": {"by_the_defects": 41, "by_their_mass_alone": 15, "by_their_bonds_alone": 37, "in_the_pure_crystal": 130}, "4 THz": {"by_the_defects": 23, "by_their_mass_alone": 29, "by_their_bonds_alone": 20, "in_the_pure_crystal": 170}}}, "lowest_resonance": {"frequency_THz": 2.6}, "the_guest's_neighbours": [{"to": "3 O", "distance_Å": 2.06, "stretching_constant_eV_per_Å2": 7.8}, {"to": "3 O", "distance_Å": 2.07, "stretching_constant_eV_per_Å2": 7.2}], "In's_neighbours_in_the_pure_crystal": [{"to": "6 O", "distance_Å": 2.19, "stretching_constant_eV_per_Å2": 4.3}], "principal_stiffnesses_against_moving_that_atom_alone_eV_per_Å2": {"Re": [23.4, 34.5, 34.5], "In in the pure crystal": [10.3, 19.5, 19.5]}}, "HSE06": {"mean_conductivity_at_300_K_without_free_carriers_W_per_m_K": {"pure": 25.5, "1e17 per cm³": 25.5, "1e18 per cm³": 25.5, "1e19 per cm³": 25.3, "1e20 per cm³": 23.8, "1e21 per cm³": 17.6}, "defects_per_cm3_that_lower_it_by": {"a tenth": 1.7e+20, "half": "over 1e21"}, "with_1e20_defects_per_cm3": {"fall_at_300_K_percent": 6.6, "added_thermal_resistivity_at_300_K_m_K_per_kW": 2.8, "conductivity_at_300_K_with_part_of_the_scattering_W_per_m_K": {"the change of mass alone": 23.4, "the change of the bonds alone": 24.0}, "other_conductivities_W_per_m_K": {"across c, at 300 K": {"pure": 28.7, "with_defects": 26.6}, "along c, at 300 K": {"pure": 19.1, "with_defects": 18.2}, "at 200 K": {"pure": 44.8, "with_defects": 40.1}, "at 400 K": {"pure": 17.8, "with_defects": 16.9}, "at 600 K": {"pure": 11.0, "with_defects": 10.7}, "with boundaries that limit free paths to 20 nm, at 300 K": {"pure": 5.88, "with_defects": 5.56}, "with boundaries that limit free paths to 100 nm, at 300 K": {"pure": 10.7, "with_defects": 9.85}, "with boundaries that limit free paths to 1000 nm, at 300 K": {"pure": 17.4, "with_defects": 16.0}}, "below_which_half_of_the_heat_is_carried_by_relaxation_times_at_300_K": {"frequency_THz": {"pure": 1.7}, "free_path_nm": {"pure": 180}}, "mean_scattering_rates_of_phonons_at_300_K_per_ns": {"0.5 THz": {"by_the_defects": 0.0094, "by_their_mass_alone": 0.006, "by_their_bonds_alone": 0.0039, "in_the_pure_crystal": 1.7}, "1 THz": {"by_the_defects": 0.13, "by_their_mass_alone": 0.11, "by_their_bonds_alone": 0.059, "in_the_pure_crystal": 8.2}, "1.5 THz": {"by_the_defects": 0.64, "by_their_mass_alone": 0.72, "by_their_bonds_alone": 0.32, "in_the_pure_crystal": 20}, "2 THz": {"by_the_defects": 1.8, "by_their_mass_alone": 4.8, "by_their_bonds_alone": 1.3, "in_the_pure_crystal": 35}, "3 THz": {"by_the_defects": 46, "by_their_mass_alone": 15, "by_their_bonds_alone": 44, "in_the_pure_crystal": 120}, "4 THz": {"by_the_defects": 27, "by_their_mass_alone": 30, "by_their_bonds_alone": 26, "in_the_pure_crystal": 170}}}, "lowest_resonance": {"frequency_THz": 2.7}, "the_guest's_neighbours": [{"to": "6 O", "distance_Å": 2.05, "stretching_constant_eV_per_Å2": 7.4}], "In's_neighbours_in_the_pure_crystal": [{"to": "6 O", "distance_Å": 2.19, "stretching_constant_eV_per_Å2": 4.1}], "principal_stiffnesses_against_moving_that_atom_alone_eV_per_Å2": {"Re": [24.6, 35.7, 35.7], "In in the pure crystal": [10.3, 19.5, 19.5]}}, "PBEsol": {"mean_conductivity_at_300_K_without_free_carriers_W_per_m_K": {"pure": 23.3, "1e17 per cm³": 23.3, "1e18 per cm³": 23.3, "1e19 per cm³": 23.1, "1e20 per cm³": 21.8, "1e21 per cm³": 16.1}, "defects_per_cm3_that_lower_it_by": {"a tenth": 1.7e+20, "half": "over 1e21"}, "with_1e20_defects_per_cm3": {"fall_at_300_K_percent": 6.6, "added_thermal_resistivity_at_300_K_m_K_per_kW": 3.0, "conductivity_at_300_K_with_part_of_the_scattering_W_per_m_K": {"the change of mass alone": 21.5, "the change of the bonds alone": 21.9}, "other_conductivities_W_per_m_K": {"across c, at 300 K": {"pure": 26.2, "with_defects": 24.3}, "along c, at 300 K": {"pure": 17.5, "with_defects": 16.7}, "at 200 K": {"pure": 41.0, "with_defects": 36.7}, "at 400 K": {"pure": 16.3, "with_defects": 15.5}, "at 600 K": {"pure": 10.2, "with_defects": 9.87}, "with boundaries that limit free paths to 20 nm, at 300 K": {"pure": 5.48, "with_defects": 5.17}, "with boundaries that limit free paths to 100 nm, at 300 K": {"pure": 9.81, "with_defects": 9.05}, "with boundaries that limit free paths to 1000 nm, at 300 K": {"pure": 16.0, "with_defects": 14.7}}, "below_which_half_of_the_heat_is_carried_by_relaxation_times_at_300_K": {"frequency_THz": {"pure": 1.6}, "free_path_nm": {"pure": 190}}, "mean_scattering_rates_of_phonons_at_300_K_per_ns": {"0.5 THz": {"by_the_defects": 0.011, "by_their_mass_alone": 0.007, "by_their_bonds_alone": 0.0043, "in_the_pure_crystal": 1.9}, "1 THz": {"by_the_defects": 0.15, "by_their_mass_alone": 0.12, "by_their_bonds_alone": 0.067, "in_the_pure_crystal": 8.4}, "1.5 THz": {"by_the_defects": 0.71, "by_their_mass_alone": 0.85, "by_their_bonds_alone": 0.41, "in_the_pure_crystal": 22}, "2 THz": {"by_the_defects": 2.9, "by_their_mass_alone": 12, "by_their_bonds_alone": 2.4, "in_the_pure_crystal": 40}, "3 THz": {"by_the_defects": 30, "by_their_mass_alone": 16, "by_their_bonds_alone": 26, "in_the_pure_crystal": 120}, "4 THz": {"by_the_defects": 32, "by_their_mass_alone": 22, "by_their_bonds_alone": 32, "in_the_pure_crystal": 190}}}, "lowest_resonance": {"frequency_THz": 2.4}, "the_guest's_neighbours": [{"to": "3 O", "distance_Å": 2.05, "stretching_constant_eV_per_Å2": 7.7}, {"to": "3 O", "distance_Å": 2.05, "stretching_constant_eV_per_Å2": 7.1}], "In's_neighbours_in_the_pure_crystal": [{"to": "6 O", "distance_Å": 2.19, "stretching_constant_eV_per_Å2": 4.1}], "principal_stiffnesses_against_moving_that_atom_alone_eV_per_Å2": {"Re": [23.0, 34.1, 34.1], "In in the pure crystal": [9.7, 18.4, 18.4]}}}, "agreement": "At 300 K, 1e20 of these defects per cm³ lower the mean conductivity by 6.6% in r²SCAN, 6.6% in HSE06 and 6.6% in PBEsol. So the methods agree closely on the added resistivity, whose largest value is 1.10 times the smallest. Beside that of the In that it replaces, the guest's mean stiffness is 88% higher in r²SCAN, 94% higher in HSE06 and 96% higher in PBEsol. In every method the changes of mass and of the bonds scatter about equally. The lowest resonance is at 2.6 THz in r²SCAN, 2.7 THz in HSE06 and 2.4 THz in PBEsol.", "structure": {"host": {"cell_in_Å": {"r²SCAN": {"a": 3.317, "c": 25.809}, "HSE06": {"a": 3.313, "c": 25.837}, "PBEsol": {"a": 3.317, "c": 25.791}}, "sites_in_r²SCAN": [["Zn", "3a", 0.0, 0.0, -0.0004], ["In", "3a", 0.0, 0.0, 0.2153], ["Ga", "3a", 0.0, 0.0, 0.4313], ["O", "3a", 0.0, 0.0, 0.0973], ["O", "3a", 0.0, 0.0, 0.3548], ["O", "3a", 0.0, 0.0, 0.507], ["O", "3a", 0.0, 0.0, 0.9232]], "starting_structure": "a calculated one from the Materials Project"}, "the_guest's_place_in_r²SCAN_as_fractions_of_the_cell": [0.0, 0.0, 0.216], "nearby_atoms_in_r²SCAN_in_Å_from_the_guest_with_x_along_a_and_y_in_the_plane_of_a_and_b": [["Re", 0.0, 0.0, 0.0], ["O", -1.55, 0.89, 1.02], ["O", 0.0, -1.79, 1.02], ["O", 1.55, 0.89, 1.02], ["O", -1.55, -0.89, -1.04], ["O", 0.0, 1.78, -1.04], ["O", 1.55, -0.89, -1.04], ["O", 0.0, 0.0, -3.11], ["In", 1.66, -2.88, -0.02], ["In", 1.66, 2.88, -0.02], ["In", -1.66, 2.88, -0.02], ["In", 3.33, 0.0, -0.02], ["In", -3.33, 0.0, -0.02], ["In", -1.66, -2.88, -0.02]]}, "notes": {"on all the methods": ["These values are for this defect alone, spread at random, with no clusters or precipitates. The higher concentrations may be far more than the crystal can dissolve.", "A charged defect comes with free carriers or with other defects that balance its charge, and their own scattering is left out, as is any heat that carriers conduct. For a shallow dopant, the free carriers can scatter more than the dopant does.", "The charge's pull on the ions is included only within the supercell. In 16 tests in r²SCAN, carrying it on to 11 Å by Coulomb's law typically raised the added resistivity by about 10% (from −4 to +21%), so it's probably a little low here, unless other charges screen that pull. The rates at the lowest frequencies typically rose by half, and at most nearly threefold, while some others fell. In 56 more tests it moved the lowest resonance by over 10% in about a tenth, and at most by a factor of two.", "Scattering by the defect's spin, or by its hopping between equivalent distortions, is left out.", "Spin–orbit coupling is left out.", "In r²SCAN, the added resistivity at 1e20 per cm³ changes by under 0.1% without the finest mesh of wavevectors, by relaxation times, and by 13% if the second neighbours' own force constants come from the strain alone.", "The real material's atoms are disordered, which scatters phonons strongly. This ordered model conducts much better, so a defect lowers its conductivity by a larger share.", "The pure crystal's own force constants and scattering rates were calculated once beforehand, in 1,491 core-hours, which the runs below leave out.", "VASP prints its BRMIX warning once in a charged cell's first, rough run, since that starts from neutral atoms' density. That one is harmless."]}, "run_times": ["r²SCAN relaxation in VASP (63 atoms): 1,585 s on 16 vCPUs (Intel Xeon).", "r²SCAN force constants in VASP, 3 runs (63 atoms): 1,414 to 3,377 s each on 16 vCPUs (AMD EPYC).", "the change in the force constants, and the supercell's stability, 4 runs: 2 s each on 4 vCPUs (AMD EPYC, Intel Xeon).", "r²SCAN relaxation in VASP (175 atoms): 2,686 s on 32 vCPUs (Intel Xeon).", "r²SCAN force constants in VASP, 3 runs (175 atoms): 5,787 to 9,866 s each on 32 vCPUs (AMD EPYC, Intel Xeon).", "the T-matrix, and the Boltzmann equation in phono3py, 3 runs: 161 to 291 s each on 16 vCPUs (AMD EPYC).", "the scattering's phase shifts, for any resonances, 3 runs: 80 to 105 s each on 16 vCPUs (AMD EPYC, Intel Xeon).", "HSE06 relaxation in VASP (63 atoms): 8,251 s on 32 vCPUs (AMD EPYC).", "HSE06 single point, with the orbitals' phases, in VASP (63 atoms): 5,399 s on 32 vCPUs (Intel Xeon).", "HSE06 force constants in VASP, 3 runs (63 atoms): 10,629 to 15,355 s each on 32 vCPUs (AMD EPYC, Intel Xeon).", "PBEsol relaxation in VASP (63 atoms): 408 s on 16 vCPUs (Intel Xeon).", "PBEsol force constants in VASP (63 atoms): 1,416 s on 16 vCPUs (Intel Xeon)."]}